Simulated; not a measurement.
{"formula": "KPd2Sb2", "space_group": "C2/m", "property": "orbital make-up of the electronic states", "method": {"name": "r²SCAN+rVV10, with Löwdin's projections of the states", "program": "our DFT code", "known_error": "In our tests on 61 crystals, our DFT code and VASP agreed within 0.05 eV on a centre and 1 point on a share nine times in ten, but another choice of orbitals often changes a share by 10 to 60% of itself, and typically moves a centre by 0.1 eV, or by 0.3 for an early metal's d and 0.7 for a metal's p."}, "notes": ["Our DFT code projects the states on free atoms' orbitals, made orthogonal by Löwdin's method, and our own script averages over energy, so counts and shares are approximate.", "A shell's centre is the mean energy of the middle 80% of its filled states, over all its element's atoms, and its marks are the means around their 10% and 90% points. Its count includes its share of the bonds, so a formally empty shell has one too.", "Energies are from the Fermi level, and states are counted down to −12 eV, or −17 for K 3p, Sb 5s and Sb 5p. A shell may have gaps between its marks, so its centre is a mean and needn't be a level. Weight in a distant band can pull a mark far out, and the centre too.", "Densities of states are of both spins, and are converged to about 5%, except beside narrow peaks and in dips. Those at the Fermi level are averaged over about 0.1 eV, so beside a steep edge they take in its tail.", "The empty d shell of K isn't projected on, though those of Ca, Sr and Ba are. So the other atoms' figures take in part of that weight, and can read up to about a fifth higher than they would beside one of those three.", "The rest of the states lies in shells that aren't named, such as most elements' outer s, or in no orbital, as between the atoms. Most metals' empty p shells aren't projected on, so their neighbours' counts and shares take in part of that weight.", "These states are calculated without spin–orbit coupling, which would split Sb 5p."], "values": {"filled_shells": {"K 3p": {"electrons_per_atom": 6.0, "centre_eV": -14.47, "lower_mark_eV": -14.5, "upper_mark_eV": -14.4}, "Pd 4d": {"electrons_per_atom": 9.4, "centre_eV": -3.32, "lower_mark_eV": -4.8, "upper_mark_eV": -1.8}, "Sb 5s": {"electrons_per_atom": 1.7, "centre_eV": -9.58, "lower_mark_eV": -10.9, "upper_mark_eV": -3.6}, "Sb 5p": {"electrons_per_atom": 3.5, "centre_eV": -3.23, "lower_mark_eV": -5.3, "upper_mark_eV": -0.6}}, "states_at_the_fermi_level_per_eV_per_atom": 0.35, "mean_states_per_eV_per_atom_in_ranges_from_the_fermi_level": {"−1.5 to 0 eV": 0.46, "−0.3 to 0 eV": 0.33, "0 to 0.3 eV": 0.39, "0 to 1.5 eV": 0.41}, "shares_at_the_fermi_level_percent": {"Sb 5p": 57, "Pd 4d": 28, "Sb 5s": 4, "the rest": 11}, "states_at_the_fermi_level_per_eV_per_atom_of_its_element": {"Pd 4d": 0.24, "Sb 5s": 0.038, "Sb 5p": 0.5}}, "structure": {"cell": {"a": 6.236, "b": 7.039, "c": 6.174, "beta": 115.92}, "sites": [["K", "2a", 0, 0, 0], ["Pd", "4h", 0, 0.205, 0.5], ["Sb", "4i", 0.3899, 0, 0.7072]], "relaxed_in": "r²SCAN+rVV10", "starting_structure": "a calculated one from the Alexandria database"}, "ground_state": {"method": "r²SCAN+rVV10", "program": "our DFT code", "energy_above_hull_meV_per_atom": 1, "magnetic_order": "none"}, "notes_on_the_results": {"notes": ["Within 1.5 eV of the Fermi level the density of states, per eV and atom and averaged over about 0.1 eV, is highest (0.58) at −1.05 eV. Within 1.5 eV of the Fermi level it is lowest (0.33) at the upper end of that range."]}, "run_times": {"this_property": ["Our DFT code, r²SCAN+rVV10 single point with density of states (5 atoms, 448 k-points, 2,700-point k-mesh for the density of states): 11 s on 16 vCPUs (AMD EPYC)."]}}